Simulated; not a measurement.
{"formula": "Li2SnF6", "space_group": "P4_2/mnm", "property": "surface energy and band edges", "of": {"face": "(1 0 1)", "termination": "F, with Li at 0.09 Å beneath it as cut"}, "method": {"name": "r²SCAN on a slab, with HSE06 for the band edges that are marked so", "program": "dft", "known_error": "In our tests on ten faces, ionisation energies were on average 0.4 eV off in HSE06 and 0.8 in r²SCAN, and up to 1.1 and 1.7 too low (MgO), and seven faces' affinities 0.3 and 0.4 eV off on average, and up to 0.9 and 1.2; the surface energy is untested."}, "notes": ["The cut breaks 16.6 Li–F (1.99 to 2.01 Å) bonds per nm², for the two new faces together.", "The slab is bare and stoichiometric. A learned potential (PET-OMat) chose its cut and starting positions, from which r²SCAN relaxed it, with its middle held. A reconstruction may have been missed.", "The values leave out spin–orbit coupling.", "The remaining notes are on the crystal's structure and ground state.", "The gap of a halide in r²SCAN is typically 25 to 35% too narrow, by our tests."], "caution": "Some of these results are doubtful; see the notes after them.", "structure": {"cell": {"a": 4.695, "c": 9.132}, "sites": [["Li", "4e", 0, 0, 0.3387], ["Sn", "2a", 0, 0, 0], ["F", "4f", 0.2982, 0.2982, 0], ["F", "8j", 0.3021, 0.3021, 0.3387]], "relaxed_in": "r²SCAN", "starting_structure": "a calculated one from the Materials Cloud three-dimensional crystals database, as copied in the data set Massive Atomic Diversity", "slab": {"atoms": 90, "thickness_A": 20.9, "surface_cell": {"a": 4.69, "b": 10.27, "gamma": 90.0}}}, "values": {"surface_energy_J_per_m2": 0.34, "ionisation_energy_eV": 9.63, "electron_affinity_eV": 3.42, "ionisation_energy_hse06_eV": 10.81, "electron_affinity_hse06_eV": 3.1, "gap_at_face_eV": 6.22, "tensile_surface_stress_averaged_over_directions_N_per_m": -0.2, "outer_atoms_move_out_from_slab_middle_A": {"F": -0.01}}, "ground_state": {"method": "r²SCAN", "program": "dft", "energy_above_hull_meV_per_atom": 10, "magnetic_order": "none"}, "notes_on_the_results": {"notes": ["The gap is wider than any in our tests, so the band edges may be off by more than in those.", "The remaining notes are on the crystal's structure and ground state.", "The crystal lies 10 meV per atom above another structure of this formula, one from the Materials Project in space group P-31m."]}, "run_times": {"this_property": ["The learned potential PET-OMat, first guess at the structure, which DFT may not use (18 atoms): 10 s on 4 vCPUs (AMD EPYC).", "The learned potential PET-OMat, screening and relaxations of candidate slabs, 3 runs (at most 128 atoms): from 1.9 min (1 face) to 9.4 min (13 faces) on 16 vCPUs, summing to 13 min.", "r²SCAN relaxation in a fixed cell, 6 runs (cell with vacuum): from 10 s (36 atoms, 16 k-points, 4 steps) to 37 s (108 atoms, 6 k-points, 5 steps) on 16 vCPUs (AMD EPYC), summing to 2.1 min.", "r²SCAN single point, 7 runs: from 7 s (18 atoms, 75 k-points) to 33 s (54 atoms, 6 k-points, cell with vacuum) on 4 vCPUs, summing to 2.1 min.", "r²SCAN single point, 5 runs (cell with vacuum): from 11 s (54 atoms, 10 k-points) to 37 s (108 atoms, 12 k-points) on 16 vCPUs (AMD EPYC), summing to 1.7 min.", "r²SCAN single point with band energies, 3 runs (cell with vacuum): from 12 s (54 atoms, 25 k-points, bands at 17 k-points) to 56 s (108 atoms, 12 k-points, bands at 14 k-points) on 16 vCPUs (AMD EPYC), summing to 2.0 min.", "r²SCAN single point with band energies, 2 runs (18 atoms, bands at 1 k-point): 6 s (32 k-points) and 8 s (75 k-points) on 4 vCPUs (Intel Xeon).", "HSE06 single point (18 atoms, 32 k-points): 10 s on 16 vCPUs (AMD EPYC).", "HSE06 single point, 3 runs (cell with vacuum): from 29 s (36 atoms, 9 k-points) to 71 s (54 atoms, 6 k-points) on 16 vCPUs (AMD EPYC), summing to 2.6 min.", "Together these used 6.0 vCPU-hours.", "These runs were for 3 cuts of its faces together."]}}